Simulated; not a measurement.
{"formula": "KAsO2", "space_group": "Pbcm", "property": "Seebeck coefficient against doping and temperature", "of": {"carriers": "holes"}, "method": {"name": "Boltzmann equation at a constant relaxation time, on r²SCAN's bands with spin–orbit coupling", "program": "The DFT code and BoltzTraP2 26.3.1", "known_error": "In our only tests with gaps over 1 eV in r²SCAN, on three oxides and TiCoSb, whose gaps reach 2.2 eV, it fell short of all 14 measured coefficients, typically by a third."}, "notes": ["BoltzTraP2 interpolated the bands from 205 k-points that symmetry leaves distinct, and misses further points near the edges by about 2 meV.", "Each mass is that of one parabolic band with as many holes and the same conductivity or Seebeck coefficient.", "The values without an axis are for grains of all orientations side by side.", "While one sign of carrier conducts, the coefficient depends on how the relaxation time changes with energy, and not on its length. The second set of values has scattering in proportion to the density of states, which in doped crystals missed measurements by more, nearly always falling short, and sometimes had the wrong sign.", "Doping only moves the Fermi level in the static crystal's bands, which is crude at 10²¹ per cm³. Phonon drag and polarons are left out, and whether the crystal can be so doped or so heated isn't calculated.", "The remaining notes are on the crystal's structure and ground state.", "The gap in r²SCAN is typically 20 to 30% too narrow, by our tests."], "caution": "Some of these results are doubtful; see the notes after them.", "values": {"net_doping_per_cm3": [1e+18, 1e+19, 1e+20, 1e+21], "seebeck_coefficient_microvolt_per_K": {"300 K": [790, 592, 395, 203], "600 K": [845, 646, 448, 249], "900 K": [865, 666, 468, 268]}, "seebeck_coefficient_with_scattering_by_density_of_states_microvolt_per_K": {"300 K": [737, 539, 344, 173], "600 K": [831, 633, 435, 241], "900 K": [867, 669, 471, 273]}, "seebeck_coefficient_by_axis_microvolt_per_K": {"a": {"300 K": [777, 579, 382, 194], "600 K": [834, 635, 437, 238], "900 K": [849, 651, 452, 252]}, "b": {"300 K": [813, 615, 417, 219], "600 K": [851, 653, 454, 254], "900 K": [866, 668, 469, 269]}, "c": {"300 K": [776, 578, 381, 192], "600 K": [848, 649, 451, 254], "900 K": [878, 680, 482, 283]}}, "conductivity_over_relaxation_time_1e18_per_ohm_m_s": {"300 K": [0.0038, 0.038, 0.38, 3.6], "600 K": [0.003, 0.03, 0.3, 2.9], "900 K": [0.0025, 0.025, 0.25, 2.4]}, "conductivity_over_relaxation_time_by_axis_1e18_per_ohm_m_s": {"a": {"300 K": [0.0039, 0.039, 0.39, 3.5], "600 K": [0.0029, 0.029, 0.28, 2.7], "900 K": [0.0022, 0.022, 0.22, 2.1]}, "b": {"300 K": [0.0042, 0.042, 0.43, 4.3], "600 K": [0.0037, 0.037, 0.37, 3.7], "900 K": [0.0032, 0.032, 0.31, 3.1]}, "c": {"300 K": [0.0033, 0.033, 0.33, 3.0], "600 K": [0.0025, 0.025, 0.25, 2.4], "900 K": [0.0022, 0.022, 0.21, 2.1]}}, "fermi_level_below_the_valence_band_top_eV": {"300 K": [-0.17, -0.12, -0.06, 0.01], "600 K": [-0.4, -0.29, -0.17, -0.04], "900 K": [-0.65, -0.47, -0.29, -0.11]}, "conductivity_mass_in_electron_masses": {"300 K": [7.3, 7.4, 7.4, 7.8], "600 K": [9.3, 9.3, 9.3, 9.6], "900 K": [11, 11, 11, 12]}, "seebeck_mass_in_electron_masses": {"300 K": [10, 10, 10, 9.9], "600 K": [7.6, 7.6, 7.6, 7.3], "900 K": [5.9, 5.9, 5.9, 5.7]}, "highest_power_factor_over_relaxation_time_1e10_W_per_m_K2_s": {"300 K": 15, "600 K": 18, "900 K": 17}, "doping_at_that_power_factor_per_cm3": {"300 K": 1e+21, "600 K": 1e+21, "900 K": 1e+21}, "seebeck_coefficient_at_that_power_factor_microvolt_per_K": {"300 K": 203, "600 K": 249, "900 K": 268}, "gap_of_these_bands_eV": 4.25}, "structure": {"cell": {"a": 7.189, "b": 7.434, "c": 5.393}, "sites": [["K", "4d", 0.1351, 0.0947, 0.25], ["As", "4d", 0.3535, 0.6245, 0.25], ["O", "4c", 0.765, 0.25, 0], ["O", "4d", 0.2133, 0.4423, 0.25]], "relaxed_in": "r²SCAN", "starting_structure": "a measured one from the Crystallography Open Database"}, "ground_state": {"method": "r²SCAN", "program": "dft", "energy_above_hull_meV_per_atom": 0, "magnetic_order": "none"}, "notes_on_the_results": {"notes": ["The holes are so heavy that they may hop rather than move in bands, which the calculation assumes.", "The bands have a gap of 4.25 eV, against a gap of 4.25 eV without spin–orbit coupling.", "Within 0.3 eV of their top, the valence bands have maxima at the zone-boundary point k = (0.5, 0, 0.5) (one valley, shared by 2 bands), at the zone-boundary point k = (0.5, 0.5, 0) (one valley, 0.07 eV lower), at the zone-boundary point k = (0.5, 0.5, 0.5) (one valley, shared by 2 bands, 0.12 eV lower) and at Γ (one valley, 0.16 eV lower). Here k is in the reciprocal axes of the conventional cell. Valleys with a barrier of under 15 meV between them count as one.", "The highest power factor is sought among the dopings of 10¹⁷ to 10²¹ per cm³ that give the coefficient the carriers' own sign, and leave the Fermi level within 0.5 eV of the gap. At 300, 600 and 900 K it is still rising at one of those limits."]}, "run_times": {"this_property": ["r²SCAN+SOC single point with band energies, 3 runs (16 atoms, 54 k-points): from 18 s (bands at 36 k-points) to 1.7 min (bands at 179 k-points) on 16 vCPUs (AMD EPYC), summing to 2.3 min.", "BoltzTraP2, band interpolation and Boltzmann transport (16 atoms, 13 bands, 205 irreducible k-points): 5 s on 4 vCPUs (Intel Xeon).", "BoltzTraP2, band interpolation and search for valleys (16 atoms, 13 bands, 205 irreducible k-points): 3 s on 4 vCPUs (AMD EPYC).", "Together these used 37 vCPU-minutes."]}}